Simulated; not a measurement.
{"formula": "KHg2PdF8", "space_group": "P-1", "property": "orbital make-up of the electronic states", "method": {"name": "r²SCAN, with Löwdin's projections of the states", "program": "our DFT code", "known_error": "In our tests on 61 crystals, our DFT code and VASP agreed within 0.05 eV on a centre and 1 point on a share nine times in ten, but another choice of orbitals often changes a share by 10 to 60% of itself, and typically moves a centre by 0.1 eV, or by 0.3 for an early metal's d and 0.7 for a metal's p."}, "notes": ["Our DFT code projects the states on free atoms' orbitals, made orthogonal by Löwdin's method, and our own script averages over energy, so counts and shares are approximate.", "A shell's centre is the mean energy of the middle 80% of its filled states, over all its element's atoms, and its marks are the means around their 10% and 90% points. Its count includes its share of the bonds, so a formally empty shell has one too.", "What a shell has below the lowest energy that is counted, as in the 2s bands of N, O and F, is left out, so its count can be short.", "Energies are from the valence-band top, and states are counted down to −12 eV, or −17 for K 3p and Hg 5d. A shell may have gaps between its marks, so its centre is a mean and needn't be a level. Weight in a distant band can pull a mark far out, and the centre too.", "The shares of the highest filled and the lowest empty state are means over any states that are degenerate with them. Those within 0.3 eV can differ, since a flatter band nearby can outweigh that state.", "The rest of the states lies in shells that aren't named, such as most elements' outer s, or in no orbital, as between the atoms. Most metals' empty p shells aren't projected on, so their neighbours' counts and shares take in part of that weight.", "These states are calculated without spin–orbit coupling, which would split Hg 5d.", "The remaining notes are on the crystal's structure and ground state.", "r²SCAN can choose the wrong magnetic order, or give one to a crystal that really has none."], "caution": "The crystal's structure or ground state is in some doubt; see the notes after the results.", "structure": {"cell": {"a": 4.594, "b": 5.461, "c": 7.455, "alpha": 95.16, "beta": 89.78, "gamma": 93.83}, "sites": [["K", "1a", 0, 0, 0], ["Hg", "2i", 0.4715, 0.4869, 0.7423], ["Pd", "1b", 0, 0, 0.5], ["F", "2i", 0.0725, 0.7611, 0.2917], ["F", "2i", 0.069, 0.7671, 0.6774], ["F", "2i", 0.4156, 0.2357, 0.5165], ["F", "2i", 0.4977, 0.2622, 0.0352]], "relaxed_in": "r²SCAN", "starting_structure": "a calculated one from the Alexandria database"}, "values": {"filled_shells": {"K 3p": {"electrons_per_atom": 6.0, "centre_eV": -10.62, "lower_mark_eV": -10.7, "upper_mark_eV": -10.6}, "Hg 5d": {"electrons_per_atom": 9.8, "centre_eV": -4.76, "lower_mark_eV": -6.2, "upper_mark_eV": -2.2}, "Pd 4d": {"electrons_per_atom": 7.9, "centre_eV": -2.5, "lower_mark_eV": -5.6, "upper_mark_eV": -0.4}, "F 2p": {"electrons_per_atom": 5.6, "centre_eV": -3.22, "lower_mark_eV": -5.6, "upper_mark_eV": -1.5}}, "shares_within_0.3_eV_of_the_valence_band_top_percent": {"Pd 4d": 47, "F 2p": 45, "Hg 5d": 2, "the rest": 5}, "shares_within_0.3_eV_of_the_conduction_band_bottom_percent": {"Pd 4d": 58, "F 2p": 34, "Hg 5d": 1, "the rest": 7}, "shares_of_the_highest_filled_state_percent": {"Pd 4d": 47, "F 2p": 46, "Hg 5d": 3, "the rest": 4}, "shares_of_the_lowest_empty_state_percent": {"Pd 4d": 58, "F 2p": 26, "Hg 5d": 1, "the rest": 15}}, "ground_state": {"method": "r²SCAN", "program": "our DFT code", "energy_above_hull_meV_per_atom": 59, "magnetic_order": "antiferromagnetic"}, "notes_on_the_results": {"notes": ["The highest energy at which K 3p holds most of the states is −10.50 eV, and the next band begins 3.65 eV above that.", "The remaining notes are on the crystal's structure and ground state.", "Without a U, the gap in r²SCAN of a compound with moments on an open d shell can be several times too narrow."]}, "run_times": {"this_property": ["Our DFT code, r²SCAN single point with density of states (24 atoms, 54 k-points, 504-point k-mesh for the density of states, spin-polarised): 1.9 min on 16 vCPUs (Intel Xeon)."]}}